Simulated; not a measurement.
{"formula": "AgBr", "space_group": "Fm-3m", "property": "the elastic constants, and the bulk, shear and Young's moduli", "method": {"name": "small strains, starting from the crystal as relaxed in r²SCAN+rVV10", "program": "our DFT code", "run_in": "r²SCAN+rVV10", "as_run": ["Our DFT code strained the relaxed crystal, in r²SCAN+rVV10."], "in_general": "The cell is strained slightly along each independent direction, its atoms are relaxed, and the elastic constants are read from the stresses, in the ground state's own method and magnetic order. The moduli are Hill's means for a dense polycrystal at 0 K. They say how a perfect crystal gives at first, and nothing of when it yields or breaks. Our DFT code, VASP or ABINIT gives the forces and stresses, and our own scripts fit the constants to them. Outside our DFT code they also relax the atoms, and they correct VASP's stress for its cutoff."}, "notes": ["Our DFT code strained the relaxed crystal, in r²SCAN+rVV10."], "structure": {"cell": {"a": 5.735}, "sites": [["Ag", "4a", 0, 0, 0], ["Br", "4b", 0.5, 0.5, 0.5]], "relaxed_in": "r²SCAN+rVV10", "starting_structure": "a measured one from the Crystallography Open Database"}, "values": {"bulk_modulus_in_GPa": 50, "shear_modulus_in_GPa": 11, "Young's_modulus_in_GPa": 30}, "notes_on_the_results": {"notes": ["Elastic constants in GPa (atoms relaxed under strains of about 1%): C₁₁ = 77.3, C₁₂ = 36.8, C₄₄ = 6.8.", "A polycrystal, by Hill's mean: bulk modulus 50.3 GPa, shear modulus 10.7 GPa, Young's modulus 30.1 GPa, Poisson's ratio 0.40."]}, "run_times": {"this_calculation": ["Our DFT code, r²SCAN+rVV10 relaxation in a fixed cell for the elastic constants, 2 runs (2 atoms, 7×7×7 k-mesh, 1 step): 4 to 5 s each on 4 vCPUs (Intel Xeon)."]}}